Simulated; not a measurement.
{"material": "K on InGaP₂(001)", "family": "semiconductors under one contact", "design": {"semiconductor": "InGaP2", "face": "(001)", "contact": "K"}, "name": "K on InGaP₂(001)", "semiconductor": "InGaP2", "semiconductor_face": "(001)", "contact": "K", "contact_structure": "bcc", "contact_space_group": "Im-3m", "spin": "none, so any magnetic order is left out", "terminating_element": null, "segregated_element": null, "method": "Periodic cells of alternating semiconductor and contact, each with two interfaces and its own orientation of the contact, which takes the strain. The learned potential PET-MAD chose each cell's endings and arrangement. Our DFT code then relaxed all but the semiconductor's middle in r²SCAN (PAW, 480 eV). A barrier joins r²SCAN's Fermi level to the bulk's HSE06 band edges through the electrostatic potential in that middle, with spin–orbit coupling in the valence edge. It and the interface energy are means of the cell's two interfaces. The interface energy is against the bulk semiconductor and the strained contact, whose strain energy is the learned potential's, at the chemical potentials given, which are in the middle of any range that is left free, and against the pure element for any added atoms. That with no reservoir has each cell at the potentials that favour it least, of those that the two crystals allow with the difference between the two mixed elements held as given. A relaxation has settled once its forces are under 0.12 eV/Å and the next step promises under 0.03 eV, or once they are under 0.35 eV/Å and two steps have gained under 0.03 eV.", "check_against_measurements": {"summary": "The calculated electron barriers were compared with 84 published values, for cleanly laid metals and a few silicides on 16 semiconductors, and their difference between two semiconductors under one contact was 0.42 eV off (root mean square), or 0.38 eV without two partly finished cases. Diamond, SiC, GaN and ZnO were then set aside, as their barriers had been 0.6 to 1.2 eV off in separate checks of changing the contact, and on the other eleven it was 0.30 eV off, against 0.58 eV for predicting none, with barriers that were 0.16 eV too low on average, and nearly 0.4 eV on ZnS, ZnTe and CdTe. The difference between two contacts on one III–V crystal was worse than predicting none, and so was that between two nitrides or other such compounds on Si or Ge. On Ge, counting a later comparison, six of the seven contacts that were calculated under 0.35 eV measure 0.49 to 0.60. The ordered alloys, InAs, GaSb, AlSb, AlP, BP, BAs, BeTe, CdSe, the polar faces of CdS, compound contacts on any of these but Si and Ge, hole barriers, interface energies and the effect of changing the face are unchecked.", "properties": {"electron barrier": {"bar": "missed, with an error in a change of 0.42 eV, against a bar of 0.40 and 1.50 for predicting no change, once two partly finished cases are counted", "least_change_taken_as_resolved": "0.45 eV"}}, "failed": {"a barrier's change between two contacts on one III–V crystal": "an error in a change of 0.22 eV, against a bar of 0.40 and 0.17 for predicting no change", "a barrier's change between two nitrides or other such compounds on Si or Ge": "an error in a change of 0.36 eV, against a bar of 0.40 and 0.26 for predicting no change"}}, "notes": ["every interface is clean and at 0 K; the search lets the outer 3 to 4 Å of each crystal mix, which for a reactive metal can take up most or all of the contact, as that may be only 11 Å thick", "the search is short and can miss the lowest arrangement, and the barriers have no image lowering or band bending", "the k-mesh is shifted to leave out the zone's centre, so states at a band's very edge aren't sampled; a negative barrier means that the Fermi level lies in the band, and its size is rough", "VASP supplied the band edges' small steps from the k-mesh to the true extrema, and the spin–orbit shift", "the two mixed elements' chemical potentials differ as the energies of formation of InP and GaP do, or as nearly as the contact allows", "InGaP₂ is an ordered crystal, which stands for the alloy with equal parts"], "caution": "Some of these results are doubtful; see the notes after them.", "electron_barrier_eV": null, "hole_barrier_eV": null, "hse06_band_gap_eV": 1.73, "interface_energy_J_per_m2": null, "interface_energy_with_no_reservoir_J_per_m2": null, "values_are": "means over the cells", "cells_without_a_result": 0, "barrier_standard_error_eV": null, "barrier_standard_error_is": "from the difference between a cell's two interfaces", "chemical_potentials_against_the_elements_eV": {"In": -0.35, "Ga": -0.64, "P": -0.35, "K": 0.0}, "cells": [{"contact_face": "(310)", "contact_strains_percent": [5.9, 0.5], "area_angstrom2": 48.0, "formula": "Ga12In12K6P27", "electron_barrier_eV": null, "hole_barrier_eV": null, "interface_energy_J_per_m2": null, "k_mesh": [6, 4, 1], "largest_force_eV_per_angstrom": 0.084, "relaxation_settled": true, "thickest_mixed_layer_angstrom": 0.0, "contact_atoms": 6, "contact_atoms_over_3.6_angstrom_from_the_semiconductors": 0, "structure_from_the_learned_potential": {"lattice_angstrom": [[4.002, 4.002, 0.0], [-8.004, 4.002, 0.0], [-2.15, -1.896, 28.08]], "species": ["K", "K", "P", "P", "P", "In", "In", "In", "P", "P", "P", "Ga", "Ga", "Ga", "P", "P", "P", "In", "In", "In", "P", "P", "P", "Ga", "Ga", "Ga", "P", "P", "P", "In", "In", "In", "P", "P", "P", "Ga", "Ga", "Ga", "P", "P", "P", "In", "In", "In", "P", "P", "P", "Ga", "Ga", "Ga", "P", "P", "P", "K", "K", "K", "K"], "cartesian_positions_angstrom": [[-0.225, 5.564, -12.905], [-0.014, 1.919, -12.614], [1.958, 3.976, -11.548], [-2.839, 4.008, -11.461], [-5.138, 4.048, -11.445], [-5.887, 6.072, -9.869], [-2.124, 1.936, -9.894], [-1.994, 6.012, -9.83], [-0.008, 2.0, -8.453], [-3.972, 6.062, -8.276], [-0.02, 5.962, -8.282], [-3.996, 4.009, -7.007], [-0.002, 0.066, -7.016], [0.005, 3.949, -7.024], [-6.003, 4.017, -5.724], [2.0, 4.002, -5.722], [-1.992, 3.986, -5.722], [-2.001, 6.003, -4.164], [2.001, 2.001, -4.164], [-2.001, 2.001, -4.164], [-4.002, 2.001, -2.616], [-4.002, 6.003, -2.616], [0.0, 2.001, -2.616], [-4.002, 4.002, -1.308], [0.0, 0.0, -1.308], [0.0, 4.002, -1.308], [-6.003, 4.002, 0.0], [2.001, 4.002, 0.0], [-2.001, 4.002, 0.0], [-2.001, 6.003, 1.549], [2.001, 2.001, 1.549], [-2.001, 2.001, 1.549], [-4.002, 2.001, 3.098], [-4.002, 6.003, 3.098], [0.0, 2.001, 3.098], [-4.002, 4.002, 4.406], [0.0, 0.0, 4.406], [0.0, 4.002, 4.406], [-5.983, 4.004, 5.721], [1.982, 3.995, 5.721], [-2.001, 3.993, 5.713], [-2.106, 1.995, 7.25], [-1.901, 5.997, 7.238], [2.001, 2.0, 7.271], [-0.089, 1.952, 8.757], [-3.91, 6.04, 8.749], [-0.01, 5.991, 8.966], [4.003, 3.995, 10.061], [-3.899, 4.144, 10.134], [-0.117, 3.843, 10.148], [-5.948, 4.832, 11.474], [1.988, 3.182, 11.486], [-2.03, 3.957, 11.603], [-0.074, 5.98, 12.608], [-3.444, 6.32, 12.945], [-0.441, 1.756, 12.922], [-5.827, 4.678, 15.176]]}, "structure_relaxed_in_r2scan": {"lattice_angstrom": [[4.002, 4.002, 0.0], [-8.004, 4.002, 0.0], [-2.161, -1.857, 28.179]], "species": ["K", "K", "P", "P", "P", "In", "In", "In", "P", "P", "P", "Ga", "Ga", "Ga", "P", "P", "P", "In", "In", "In", "P", "P", "P", "Ga", "Ga", "Ga", "P", "P", "P", "In", "In", "In", "P", "P", "P", "Ga", "Ga", "Ga", "P", "P", "P", "In", "In", "In", "P", "P", "P", "Ga", "Ga", "Ga", "P", "P", "P", "K", "K", "K", "K"], "cartesian_positions_angstrom": [[-0.196, 5.582, -12.957], [-0.025, 1.932, -12.618], [1.958, 3.975, -11.537], [-2.814, 4.009, -11.455], [-5.163, 4.043, -11.446], [-5.884, 6.062, -9.885], [-2.126, 1.94, -9.908], [-1.996, 6.015, -9.871], [-0.007, 1.996, -8.438], [-3.965, 6.056, -8.276], [-0.031, 5.96, -8.281], [-4.001, 4.006, -7.015], [-0.006, 0.057, -7.021], [0.0, 3.947, -7.031], [-6.006, 4.017, -5.718], [1.997, 4.002, -5.718], [-1.997, 3.989, -5.718], [-2.001, 6.003, -4.164], [2.001, 2.001, -4.164], [-2.001, 2.001, -4.164], [-4.002, 2.001, -2.616], [-4.002, 6.003, -2.616], [0.0, 2.001, -2.616], [-4.002, 4.002, -1.308], [0.0, 0.0, -1.308], [0.0, 4.002, -1.308], [-6.003, 4.002, 0.0], [2.001, 4.002, 0.0], [-2.001, 4.002, 0.0], [-2.001, 6.003, 1.549], [2.001, 2.001, 1.549], [-2.001, 2.001, 1.549], [-4.002, 2.001, 3.098], [-4.002, 6.003, 3.098], [0.0, 2.001, 3.098], [-4.002, 4.002, 4.406], [0.0, 0.0, 4.406], [0.0, 4.002, 4.406], [-5.987, 4.001, 5.715], [1.985, 3.999, 5.717], [-2.001, 3.994, 5.71], [-2.102, 1.999, 7.265], [-1.899, 5.994, 7.252], [2.002, 1.998, 7.272], [-0.075, 1.951, 8.747], [-3.919, 6.043, 8.738], [-0.007, 5.995, 8.961], [4.009, 3.994, 10.087], [-3.908, 4.158, 10.134], [-0.099, 3.832, 10.147], [-5.937, 4.823, 11.486], [1.984, 3.184, 11.498], [-2.024, 3.96, 11.575], [-0.069, 5.986, 12.58], [-3.451, 6.317, 12.962], [-0.443, 1.765, 12.948], [-5.852, 4.689, 15.222]]}}, {"contact_face": "(110)", "contact_strains_percent": [5.9, -0.1], "area_angstrom2": 64.1, "formula": "Ga16In16K14P36", "electron_barrier_eV": 0.18, "hole_barrier_eV": 1.55, "interface_energy_J_per_m2": -0.1, "rough_electron_barriers_at_the_semiconductors_upper_and_lower_faces_from_the_field_in_its_middle_eV": [0.12, 0.24], "k_mesh": [4, 4, 1], "largest_force_eV_per_angstrom": 0.059, "relaxation_settled": true, "thickest_mixed_layer_angstrom": 0.0, "contact_atoms": 14, "contact_atoms_over_3.6_angstrom_from_the_semiconductors": 6, "structure_from_the_learned_potential": {"lattice_angstrom": [[-8.004, 0.0, 0.0], [-4.002, -8.004, 0.0], [3.255, 2.628, 38.575]], "species": ["K", "K", "K", "K", "P", "P", "P", "P", "In", "In", "In", "In", "P", "P", "P", "P", "Ga", "Ga", "Ga", "Ga", "P", "P", "P", "P", "In", "In", "In", "In", "P", "P", "P", "P", "Ga", "Ga", "Ga", "Ga", "P", "P", "P", "P", "In", "In", "In", "In", "P", "P", "P", "P", "Ga", "Ga", "Ga", "Ga", "P", "P", "P", "P", "In", "In", "In", "In", "P", "P", "P", "P", "Ga", "Ga", "Ga", "Ga", "P", "P", "P", "P", "K", "K", "K", "K", "K", "K", "K", "K", "K", "K"], "cartesian_positions_angstrom": [[-8.074, -6.003, -13.773], [-7.932, -1.534, -13.283], [-3.936, -2.449, -13.27], [-4.038, -5.995, -12.411], [-6.856, -3.976, -11.448], [-2.851, -0.013, -11.446], [-9.144, -3.966, -11.448], [-5.141, -0.027, -11.447], [-1.995, -1.988, -9.903], [-5.996, -2.001, -9.901], [-9.777, -5.998, -9.861], [-6.235, -5.995, -9.842], [-4.001, -5.999, -8.553], [-3.997, -2.086, -8.356], [-7.999, -1.906, -8.356], [-8.012, -5.998, -8.122], [-8.002, -3.914, -6.971], [-3.998, -4.053, -7.061], [-8.002, -8.081, -6.972], [0.004, 0.061, -7.061], [-2.019, -4.001, -5.726], [-5.978, -4.002, -5.728], [-6.022, -0.002, -5.726], [-5.979, -8.005, -5.728], [-10.005, -6.003, -4.164], [-6.003, -6.003, -4.164], [-6.003, -2.001, -4.164], [-2.001, -2.001, -4.164], [-8.004, -6.003, -2.616], [-4.002, -6.003, -2.616], [-4.002, -2.001, -2.616], [-8.004, -2.001, -2.616], [-8.004, -4.002, -1.308], [-4.002, -4.002, -1.308], [-8.004, -8.004, -1.308], [0.0, 0.0, -1.308], [-2.001, -4.002, 0.0], [-6.003, -4.002, 0.0], [-6.003, 0.0, 0.0], [-6.003, -8.004, 0.0], [-10.005, -6.003, 1.549], [-6.003, -6.003, 1.549], [-6.003, -2.001, 1.549], [-2.001, -2.001, 1.549], [-8.004, -6.003, 3.098], [-4.002, -6.003, 3.098], [-4.002, -2.001, 3.098], [-8.004, -2.001, 3.098], [-8.004, -4.002, 4.406], [-4.002, -4.002, 4.406], [-8.004, -8.004, 4.406], [0.0, 0.0, 4.406], [-2.001, -3.914, 5.724], [-6.002, -3.914, 5.725], [-6.002, -0.098, 5.723], [-6.002, -8.102, 5.724], [-10.01, -6.007, 7.054], [-6.007, -6.008, 7.056], [-6.0, -2.005, 7.441], [-1.999, -2.005, 7.441], [-8.009, -6.016, 8.539], [-4.005, -6.014, 8.54], [-3.999, -2.01, 9.128], [-8.002, -2.01, 9.128], [-8.005, -4.305, 10.104], [-8.005, -7.722, 10.109], [-3.999, -4.303, 10.106], [-3.998, -7.722, 10.11], [-6.009, -7.164, 11.451], [-6.009, -4.86, 11.448], [-10.011, -7.165, 11.458], [-10.011, -4.86, 11.455], [-8.38, -2.026, 12.62], [-4.371, -2.006, 12.633], [-4.012, -6.012, 13.806], [-7.99, -6.012, 13.806], [-6.209, -3.208, 17.118], [-10.164, -5.809, 17.851], [-2.172, -0.807, 17.154], [-5.798, -6.115, 21.05], [-5.726, -0.775, 21.146], [-1.469, -3.292, 21.627]]}, "structure_relaxed_in_r2scan": {"lattice_angstrom": [[-8.004, 0.0, 0.0], [-4.002, -8.004, 0.0], [3.261, 2.652, 38.659]], "species": ["K", "K", "K", "K", "P", "P", "P", "P", "In", "In", "In", "In", "P", "P", "P", "P", "Ga", "Ga", "Ga", "Ga", "P", "P", "P", "P", "In", "In", "In", "In", "P", "P", "P", "P", "Ga", "Ga", "Ga", "Ga", "P", "P", "P", "P", "In", "In", "In", "In", "P", "P", "P", "P", "Ga", "Ga", "Ga", "Ga", "P", "P", "P", "P", "In", "In", "In", "In", "P", "P", "P", "P", "Ga", "Ga", "Ga", "Ga", "P", "P", "P", "P", "K", "K", "K", "K", "K", "K", "K", "K", "K", "K"], "cartesian_positions_angstrom": [[-8.066, -6.015, -13.781], [-7.922, -1.618, -13.349], [-3.928, -2.366, -13.359], [-4.037, -5.991, -12.511], [-6.83, -3.994, -11.417], [-2.842, -0.009, -11.418], [-9.16, -3.977, -11.43], [-5.169, -0.016, -11.415], [-1.999, -1.998, -9.92], [-5.999, -2.006, -9.92], [-9.786, -5.996, -9.873], [-6.226, -6.003, -9.855], [-4.0, -6.002, -8.516], [-4.0, -2.089, -8.347], [-8.001, -1.912, -8.348], [-8.012, -6.001, -8.126], [-8.004, -3.921, -6.988], [-4.001, -4.058, -7.069], [-8.004, -8.082, -6.989], [0.002, 0.057, -7.07], [-2.019, -4.0, -5.713], [-5.984, -4.0, -5.715], [-6.021, -0.002, -5.714], [-5.984, -8.005, -5.715], [-10.005, -6.003, -4.164], [-6.003, -6.003, -4.164], [-6.003, -2.001, -4.164], [-2.001, -2.001, -4.164], [-8.004, -6.003, -2.616], [-4.002, -6.003, -2.616], [-4.002, -2.001, -2.616], [-8.004, -2.001, -2.616], [-8.004, -4.002, -1.308], [-4.002, -4.002, -1.308], [-8.004, -8.004, -1.308], [0.0, 0.0, -1.308], [-2.001, -4.002, 0.0], [-6.003, -4.002, 0.0], [-6.003, 0.0, 0.0], [-6.003, -8.004, 0.0], [-10.005, -6.003, 1.549], [-6.003, -6.003, 1.549], [-6.003, -2.001, 1.549], [-2.001, -2.001, 1.549], [-8.004, -6.003, 3.098], [-4.002, -6.003, 3.098], [-4.002, -2.001, 3.098], [-8.004, -2.001, 3.098], [-8.004, -4.002, 4.406], [-4.002, -4.002, 4.406], [-8.004, -8.004, 4.406], [0.0, 0.0, 4.406], [-2.001, -3.913, 5.715], [-6.003, -3.914, 5.715], [-6.004, -0.093, 5.715], [-6.004, -8.097, 5.715], [-10.007, -6.005, 7.077], [-6.004, -6.006, 7.079], [-6.002, -2.005, 7.451], [-2.001, -2.004, 7.451], [-8.006, -6.011, 8.544], [-4.003, -6.008, 8.544], [-4.003, -2.008, 9.095], [-8.005, -2.007, 9.094], [-7.998, -4.289, 10.112], [-8.003, -7.734, 10.115], [-3.996, -4.287, 10.116], [-3.997, -7.732, 10.113], [-6.005, -7.17, 11.438], [-6.005, -4.857, 11.443], [-10.008, -7.165, 11.447], [-10.006, -4.851, 11.444], [-8.392, -2.02, 12.694], [-4.385, -2.007, 12.709], [-4.004, -6.01, 13.834], [-7.989, -6.017, 13.836], [-6.196, -3.171, 17.182], [-10.135, -5.82, 17.886], [-2.17, -0.783, 17.239], [-5.783, -6.095, 21.028], [-5.711, -0.8, 21.142], [-1.505, -3.272, 21.565]]}}, {"contact_face": "(100)", "contact_strains_percent": [5.9, 5.9], "area_angstrom2": 64.1, "formula": "Ga16In16K12P36", "electron_barrier_eV": 0.52, "hole_barrier_eV": 1.22, "interface_energy_J_per_m2": -0.13, "rough_electron_barriers_at_the_semiconductors_upper_and_lower_faces_from_the_field_in_its_middle_eV": [-0.04, 1.07], "k_mesh": [4, 4, 1], "largest_force_eV_per_angstrom": 0.05, "relaxation_settled": true, "thickest_mixed_layer_angstrom": 0.0, "contact_atoms": 12, "contact_atoms_over_3.6_angstrom_from_the_semiconductors": 4, "structure_from_the_learned_potential": {"lattice_angstrom": [[8.004, 0.0, 0.0], [0.0, 8.004, 0.0], [0.056, 0.105, 35.246]], "species": ["K", "K", "K", "K", "P", "P", "P", "P", "In", "In", "In", "In", "P", "P", "P", "P", "Ga", "Ga", "Ga", "Ga", "P", "P", "P", "P", "In", "In", "In", "In", "P", "P", "P", "P", "Ga", "Ga", "Ga", "Ga", "P", "P", "P", "P", "In", "In", "In", "In", "P", "P", "P", "P", "Ga", "Ga", "Ga", "Ga", "P", "P", "P", "P", "In", "In", "In", "In", "P", "P", "P", "P", "Ga", "Ga", "Ga", "Ga", "P", "P", "P", "P", "K", "K", "K", "K", "K", "K", "K", "K"], "cartesian_positions_angstrom": [[3.993, 1.801, -13.352], [4.003, 6.235, -13.214], [-0.001, 5.87, -12.593], [-0.004, 2.091, -12.684], [5.976, 0.011, -11.548], [2.022, 8.012, -11.546], [2.86, 3.996, -11.341], [5.134, 3.995, -11.342], [5.854, 6.102, -9.881], [5.86, 1.912, -9.878], [2.144, 6.099, -9.88], [2.139, 1.913, -9.878], [-0.004, 5.963, -8.466], [-0.002, 2.05, -8.459], [4.0, 1.968, -8.192], [4.001, 6.046, -8.191], [0.003, 0.004, -7.14], [0.002, 4.008, -7.078], [4.004, 8.011, -6.9], [4.005, 4.005, -6.972], [6.059, -0.0, -5.71], [6.03, 4.002, -5.711], [1.951, 8.004, -5.709], [1.98, 4.003, -5.711], [6.003, 6.003, -4.164], [6.003, 2.001, -4.164], [2.001, 6.003, -4.164], [2.001, 2.001, -4.164], [8.004, 6.003, -2.616], [0.0, 2.001, -2.616], [4.002, 6.003, -2.616], [4.002, 2.001, -2.616], [0.0, 0.0, -1.308], [0.0, 4.002, -1.308], [4.002, 8.004, -1.308], [4.002, 4.002, -1.308], [6.003, 0.0, 0.0], [6.003, 4.002, 0.0], [2.001, 8.004, 0.0], [2.001, 4.002, 0.0], [6.003, 6.003, 1.549], [6.003, 2.001, 1.549], [2.001, 6.003, 1.549], [2.001, 2.001, 1.549], [8.004, 6.003, 3.098], [0.0, 2.001, 3.098], [4.002, 6.003, 3.098], [4.002, 2.001, 3.098], [0.0, 0.0, 4.406], [0.0, 4.002, 4.406], [4.002, 8.004, 4.406], [4.002, 4.002, 4.406], [6.004, 0.087, 5.725], [6.005, 3.903, 5.723], [2.002, 8.092, 5.725], [2.002, 3.904, 5.724], [5.999, 5.997, 7.053], [1.997, 5.998, 7.054], [6.005, 1.996, 7.44], [2.003, 1.997, 7.441], [3.998, 5.984, 8.537], [8.0, 5.995, 8.537], [8.004, 1.993, 9.128], [4.004, 1.99, 9.129], [0.0, 4.289, 10.106], [4.003, 7.695, 10.101], [0.0, 7.7, 10.11], [4.003, 4.284, 10.115], [1.996, 7.14, 11.453], [5.999, 4.845, 11.456], [5.992, 7.147, 11.454], [1.99, 4.838, 11.457], [7.601, 2.016, 12.594], [3.598, 1.955, 12.587], [4.006, 5.952, 13.818], [0.006, 6.034, 13.824], [1.933, 3.164, 16.834], [5.805, 8.874, 16.797], [1.757, 7.246, 18.281], [5.971, 4.765, 18.345]]}, "structure_relaxed_in_r2scan": {"lattice_angstrom": [[8.004, 0.0, 0.0], [0.0, 8.004, 0.0], [0.196, 0.216, 35.17]], "species": ["K", "K", "K", "K", "P", "P", "P", "P", "In", "In", "In", "In", "P", "P", "P", "P", "Ga", "Ga", "Ga", "Ga", "P", "P", "P", "P", "In", "In", "In", "In", "P", "P", "P", "P", "Ga", "Ga", "Ga", "Ga", "P", "P", "P", "P", "In", "In", "In", "In", "P", "P", "P", "P", "Ga", "Ga", "Ga", "Ga", "P", "P", "P", "P", "In", "In", "In", "In", "P", "P", "P", "P", "Ga", "Ga", "Ga", "Ga", "P", "P", "P", "P", "K", "K", "K", "K", "K", "K", "K", "K"], "cartesian_positions_angstrom": [[4.004, 1.817, -13.342], [4.019, 6.228, -13.289], [-0.002, 5.866, -12.62], [0.01, 2.06, -12.796], [5.96, 0.014, -11.545], [2.052, 8.012, -11.556], [2.859, 4.01, -11.341], [5.154, 4.011, -11.342], [5.854, 6.109, -9.892], [5.867, 1.922, -9.9], [2.154, 6.104, -9.895], [2.143, 1.92, -9.906], [0.002, 5.962, -8.463], [0.003, 2.05, -8.459], [4.003, 1.961, -8.203], [4.003, 6.049, -8.191], [0.002, 0.004, -7.154], [0.002, 4.005, -7.086], [4.003, 8.011, -6.903], [4.002, 4.0, -6.984], [6.058, 0.001, -5.701], [6.025, 4.003, -5.707], [1.948, 8.005, -5.701], [1.981, 4.003, -5.705], [6.003, 6.003, -4.164], [6.003, 2.001, -4.164], [2.001, 6.003, -4.164], [2.001, 2.001, -4.164], [8.004, 6.003, -2.616], [0.0, 2.001, -2.616], [4.002, 6.003, -2.616], [4.002, 2.001, -2.616], [0.0, 0.0, -1.308], [0.0, 4.002, -1.308], [4.002, 8.004, -1.308], [4.002, 4.002, -1.308], [6.003, 0.0, 0.0], [6.003, 4.002, 0.0], [2.001, 8.004, 0.0], [2.001, 4.002, 0.0], [6.003, 6.003, 1.549], [6.003, 2.001, 1.549], [2.001, 6.003, 1.549], [2.001, 2.001, 1.549], [8.004, 6.003, 3.098], [0.0, 2.001, 3.098], [4.002, 6.003, 3.098], [4.002, 2.001, 3.098], [0.0, 0.0, 4.406], [0.0, 4.002, 4.406], [4.002, 8.004, 4.406], [4.002, 4.002, 4.406], [6.003, 0.095, 5.727], [6.003, 3.899, 5.727], [2.001, 8.099, 5.727], [2.001, 3.9, 5.727], [6.003, 5.999, 7.07], [1.999, 5.999, 7.07], [6.004, 1.996, 7.459], [2.001, 1.997, 7.458], [4.001, 5.99, 8.542], [8.004, 5.998, 8.546], [8.003, 1.993, 9.113], [4.0, 1.99, 9.111], [0.006, 4.278, 10.116], [4.008, 7.707, 10.114], [0.006, 7.712, 10.123], [4.009, 4.274, 10.12], [2.004, 7.146, 11.449], [6.004, 4.838, 11.45], [6.0, 7.148, 11.453], [2.0, 4.836, 11.452], [7.594, 2.019, 12.716], [3.584, 1.953, 12.702], [4.014, 5.945, 13.886], [0.013, 6.027, 13.886], [1.888, 3.104, 16.986], [5.811, 8.895, 16.876], [1.779, 7.188, 18.217], [5.964, 4.801, 18.207]]}}], "notes_on_the_results": {"why_null": "In cell 1 the contact is so thin that every atom of it touches the semiconductor, so perhaps no metal is left, though that needn't change its barrier.", "notes": ["in cells 1, 2 and 3 the two interfaces together are rich in the semiconductor's anions, as the search could choose among a face's endings and add atoms; a real contact with fewer to draw on could have another barrier", "at electron barriers under 0.15 eV the Fermi level is inside r²SCAN's own conduction band, whose electrons may hold the barrier up", "a negative interface energy may mean that the two crystals gain by reacting, or may come from where a free chemical potential was put in its range. The barrier is that of the arrangements found, and another search could give a different one", "the search could add or remove atoms at the chemical potentials given, as if from a reservoir, and the interface energy includes what that gained; had the two crystals been their only source, with pure elements left over or the alloy's proportions shifted, the same cells would give 0.06 J/m², or less if those elements reacted in turn", "in cells 1 and 3 the thin contact has sheared, changed its structure or lost its order, as most atoms in its middle have left its crystal's sites, and the interface energy includes what that gained", "in cell 1 every atom of the thin contact touches the semiconductor, so the barrier there is no metal's", "along (001) this ordered alloy is a stack of pure planes, and the search tried only three of each face's four endings, so which parent compound's layer meets the contact, and a surplus of up to a plane, may come from that limit or from only a slight preference"]}, "run_times": ["structure search with the learned potential PET-MAD, 3 runs (57 to 82 atoms): 241 to 445 s each on 16 vCPUs (AMD EPYC).", "r²SCAN relaxation in our DFT code, 3 runs (57 to 82 atoms): 65 to 96 s each on 16 vCPUs (AMD EPYC, Intel Xeon).", "r²SCAN single point in our DFT code (57 atoms): 115 s on 16 vCPUs (AMD EPYC).", "r²SCAN single point in our DFT code, 2 runs (80 to 82 atoms): 126 to 173 s each on 16 vCPUs (Intel Xeon)."]}